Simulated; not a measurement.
{"formula": "Sr2NiSbO6", "space_group": "C2/m", "property": "Mössbauer parameters", "of": {"nucleus": "121Sb"}, "method": {"name": "r²SCAN", "program": "dft", "known_error": "In our tests its isomer shifts missed 16 measured ones by 0.5 mm/s on average, and its quadrupole couplings missed 83 measured ones of various elements, three of them Sb's, by 10% in the median."}, "notes": ["The parameters are for atoms at rest. Velocities are for the γ ray of 37.13 keV. They are calculated without the U, on the structure and in the magnetic order that r²SCAN+U gave. The coupling is eQVzz, for the ground level's tabulated quadrupole moment Q of −543 mb (Stone, IAEA, INDC(NDS)-0833, 2021).", "The hyperfine field rests on the calculated magnetic order, leaves out its orbital and dipolar parts, and isn't given as a value. At Sb in Pd₂MnSb it was 15% too large (Phys. Rev. C 13, OSTI 7362589).", "The isomer shift is against InSb, from the density at the nucleus by a straight line that is fitted to the measured shifts of 16 sites. In our tests that line put InSb itself at +0.47 mm/s, and not at zero. How well it ranks similar crystals hasn't been tested.", "Spin–orbit coupling is left out, which can move the gradients at and beside Sb. In our tests it moved some heavy elements' by next to nothing, and Bi's in Bi₂Se₃ by over half.", "The gradients are those of the magnetic state, whose order, uneven filling of the orbitals or slight distortion can give a site a gradient or an asymmetry that the structure's symmetry forbids.", "The remaining notes are on the crystal's structure and ground state.", "r²SCAN+U can choose the wrong magnetic order, or give one to a crystal that really has none.", "With a U, an order of the d orbitals can distort a crystal far more than it really does."], "caution": "The crystal's structure or ground state is in some doubt; see the notes after the results.", "values": {"sites": {"Sb": {"isomer_shift_mm_per_s": 8.0, "quadrupole_coupling_mm_per_s": 4.24, "Vzz_1e21_V_per_m2": -9.67, "asymmetry": 0.08, "Vzz_axis": "towards a neighbouring O", "contact_hyperfine_field_T": null}}}, "structure": {"cell": {"a": 9.695, "b": 5.475, "c": 5.525, "beta": 123.66}, "sites": [["Sr", "4i", 0.2525, 0, 0.7598], ["Ni", "2a", 0, 0, 0], ["Sb", "2d", 0, 0.5, 0.5], ["O", "4i", 0.2602, 0, 0.3102], ["O", "8j", 0.0299, 0.2466, 0.7842]], "relaxed_in": "r²SCAN+U (U = 2.4 eV on Ni)", "starting_structure": "a calculated one from the Open Quantum Materials Database"}, "ground_state": {"method": "r²SCAN+U", "program": "dft", "energy_above_hull_meV_per_atom": 41, "magnetic_order": "ferromagnetic"}, "notes_on_the_results": {"notes": ["At Sb the calculation gives a contact hyperfine field of +53.0 T, counted as positive along the crystal's net spin moment.", "By Löwdin's projections, Sb's valence shell holds 0.92 s and 1.79 p electrons, of which the p orbital along the axis of Vzz holds 0.60 electrons, and the two across it 0.59 each on average. These counts move charge from anions to cations, so they compare only between sites with like neighbours, and to about 0.03 electron. In our tests an imbalance of under 0.2 electron followed the gradient poorly. In a few test crystals an s electron was worth about −19 mm/s of shift, and a p electron +1.", "The remaining notes are on the crystal's structure and ground state.", "The crystal's relaxation began in space group Fm-3m with 10 atoms in the primitive cell, and didn't keep that symmetry.", "The electrons with a U may settle in several states, and this is the lowest that a search found in this cell.", "The crystal comes out as a metal with its U, which suits insulators: a U favours moments, and an order of charges or orbitals that would open a gap can be missed."]}, "run_times": {"this_property": ["r²SCAN single point (10 atoms, 72 k-points, spin-polarised): 15 s on 4 vCPUs (AMD EPYC).", "r²SCAN single point, 2 runs (10 atoms, 9×9×9 k-mesh, spin-polarised): 24 to 36 s each on 16 vCPUs (AMD EPYC).", "r²SCAN single point with electric field gradients, 2 runs (10 atoms, spin-polarised): 66 s (1,536 k-points) and 2.3 min (15×15×15 k-mesh) on 16 vCPUs (AMD EPYC).", "Together these used 71 vCPU-minutes."]}}